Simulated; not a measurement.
{"formula": "Zn2Ge2AsP3", "space_group": "C2", "property": "Seebeck coefficient against doping and temperature", "of": {"carriers": "holes"}, "method": {"name": "Boltzmann equation at a constant relaxation time, on HSE06's bands with spin–orbit coupling, as our own script fitted them to its levels and r²SCAN's", "program": "The DFT code and BoltzTraP2 26.3.1"}, "notes": ["BoltzTraP2 interpolated the bands from 583 k-points that symmetry leaves distinct, and misses further points near the edges by about 2 meV.", "Each mass is that of one parabolic band with as many holes and the same conductivity or Seebeck coefficient.", "The values without an axis are for grains of all orientations side by side. In so low a symmetry the axes are the conductivity's principal ones, which are found anew at each doping and temperature.", "While one sign of carrier conducts, the coefficient depends on how the relaxation time changes with energy, and not on its length. The second set of values has scattering in proportion to the density of states, which in doped crystals missed measurements by more, nearly always falling short, and sometimes had the wrong sign.", "Doping only moves the Fermi level in the static crystal's bands, which is crude at 10²¹ per cm³. Phonon drag and polarons are left out, and whether the crystal can be so doped or so heated isn't calculated.", "The remaining notes are on the crystal's structure and ground state.", "The gap in r²SCAN is typically 20 to 30% too narrow, by our tests."], "caution": "Some of these results are doubtful; see the notes after them.", "structure": {"cell": {"a": 12.142, "b": 5.493, "c": 5.511, "beta": 116.76}, "sites": [["Zn", "4c", 0.1291, 0, 0.8699], ["Ge", "4c", 0.1263, 0.5134, 0.381], ["As", "2a", 0, 0.2564, 0], ["P", "2b", 0, 0.7553, 0.5], ["P", "4c", 0.2501, 0.2594, 0.7441]], "relaxed_in": "r²SCAN", "starting_structure": "a calculated one from the Open Quantum Materials Database"}, "values": {"net_doping_per_cm3": [1e+18, 1e+19, 1e+20, 1e+21], "seebeck_coefficient_microvolt_per_K": {"300 K": [445, 264, 120, 41], "600 K": [583, 387, 210, 80], "900 K": [656, 459, 270, 114]}, "seebeck_coefficient_with_scattering_by_density_of_states_microvolt_per_K": {"300 K": [311, 147, 56, 21], "600 K": [462, 272, 121, 41], "900 K": [547, 352, 177, 61]}, "seebeck_coefficient_by_axis_microvolt_per_K": {"best conducting": {"300 K": [426, 252, 122, 41], "600 K": [579, 385, 210, 81], "900 K": [655, 458, 270, 115]}, "second": {"300 K": [457, 269, 118, 42], "600 K": [584, 388, 209, 80], "900 K": [656, 459, 270, 113]}, "third": {"300 K": [458, 271, 120, 41], "600 K": [585, 389, 210, 80], "900 K": [657, 459, 270, 113]}}, "conductivity_over_relaxation_time_1e18_per_ohm_m_s": {"300 K": [0.07, 0.68, 6.4, 58], "600 K": [0.064, 0.63, 6.1, 57], "900 K": [0.06, 0.6, 5.9, 55]}, "conductivity_over_relaxation_time_by_axis_1e18_per_ohm_m_s": {"best conducting": {"300 K": [0.079, 0.73, 6.6, 60], "600 K": [0.067, 0.67, 6.4, 59], "900 K": [0.063, 0.63, 6.2, 58]}, "second": {"300 K": [0.066, 0.66, 6.4, 58], "600 K": [0.063, 0.62, 6.1, 56], "900 K": [0.06, 0.6, 5.9, 54]}, "third": {"300 K": [0.063, 0.63, 6.2, 56], "600 K": [0.061, 0.61, 5.9, 55], "900 K": [0.058, 0.58, 5.7, 53]}}, "undoped_seebeck_coefficient_microvolt_per_K": {"900 K": -65}, "undoped_seebeck_coefficient_with_scattering_by_density_of_states_microvolt_per_K": {"900 K": 310}, "undoped_seebeck_coefficient_by_axis_microvolt_per_K": {"best conducting": {"900 K": -104}, "second": {"900 K": -35}, "third": {"900 K": -52}}, "undoped_conductivity_over_relaxation_time_1e18_per_ohm_m_s": {"900 K": 0.00019}, "undoped_conductivity_over_relaxation_time_by_axis_1e18_per_ohm_m_s": {"best conducting": {"900 K": 0.00021}, "second": {"900 K": 0.00019}, "third": {"900 K": 0.00019}}, "undoped_carriers_of_each_sign_per_cm3": {"900 K": 1600000000000000.0}, "fermi_level_below_the_valence_band_top_eV": {"300 K": [-0.05, 0.01, 0.11, 0.34], "600 K": [-0.19, -0.06, 0.08, 0.33], "900 K": [-0.35, -0.17, 0.02, 0.31]}, "conductivity_mass_in_electron_masses": {"300 K": [0.41, 0.42, 0.44, 0.49], "600 K": [0.44, 0.45, 0.46, 0.5], "900 K": [0.47, 0.47, 0.47, 0.51]}, "seebeck_mass_in_electron_masses": {"300 K": [0.69, 0.76, 0.97, 1.4], "600 K": [1.0, 1.0, 1.1, 1.4], "900 K": [1.2, 1.2, 1.2, 1.4]}, "highest_power_factor_over_relaxation_time_1e10_W_per_m_K2_s": {"300 K": 12, "600 K": 39, "900 K": 72}, "doping_at_that_power_factor_per_cm3": {"300 K": 5e+20, "600 K": 6e+20, "900 K": 8e+20}, "seebeck_coefficient_at_that_power_factor_microvolt_per_K": {"300 K": 64, "600 K": 107, "900 K": 125}, "with_a_coefficient_of_at_least_100_microvolt_per_K": {"highest_power_factor_over_relaxation_time_1e10_W_per_m_K2_s": {"300 K": 9.9}, "doping_at_that_power_factor_per_cm3": {"300 K": 2e+20}, "seebeck_coefficient_at_that_power_factor_microvolt_per_K": {"300 K": 100}}, "gap_of_these_bands_eV": 1.76}, "ground_state": {"method": "r²SCAN", "program": "dft", "energy_above_hull_meV_per_atom": 4, "magnetic_order": "none"}, "notes_on_the_results": {"notes": ["The bands are r²SCAN's, corrected by a fit to HSE06's own levels at 51 k-points. Near the edges the fit misses a point that is left out of it by about 6 meV, on average.", "The bands have a gap of 1.76 eV, against a gap of 1.32 eV in r²SCAN with spin–orbit coupling.", "Within 0.3 eV of their top, the valence bands have maxima at Γ (one valley), at Γ (one valley, 0.06 eV lower) and at Γ (one valley, 0.20 eV lower).", "The undoped values hang on the gap, and the coefficient above all on the assumption that electrons and holes have the same relaxation time. At 900 K the two sets disagree even in its sign, so the bands alone don't settle it. At 900 K they hold only for a perfect crystal, since a real one's defects can outnumber so few carriers. At 900 K the coefficient can be tens of μV/K off, since the sums count no state over 18 kT from the Fermi level. At 300 and 600 K the gap is too wide for the sums to give them.", "The highest power factor is sought among the dopings of 10¹⁷ to 10²¹ per cm³ that give the coefficient the carriers' own sign, and leave the Fermi level within 0.5 eV of the gap. At 300 K its coefficient is under 100 μV/K in size, so the carriers' own conduction of heat would leave a poor thermoelectric."], "on_the_method": {"known_error": "In our only tests with gaps over 1 eV in r²SCAN, on three oxides and TiCoSb, whose gaps reach 2.2 eV, it fell short of all 14 measured coefficients, typically by a third."}}, "run_times": {"this_property": ["r²SCAN+SOC single point with band energies, 8 runs (8 atoms, 60 k-points): from 10 s (bands at 8 k-points) to 39 s (bands at 149 k-points) on 16 vCPUs (AMD EPYC), summing to 3.3 min.", "Gaussian-process model of a hybrid's correction to the bands, 3 runs: 3 to 5 s each on 4 vCPUs (AMD EPYC), summing to 13 s.", "HSE06+SOC single point with band energies, 2 runs (8 atoms, 32 k-points, light settings): 2.2 min (bands at 17 k-points) and 3.1 min (bands at 21 k-points) on 16 vCPUs (AMD EPYC).", "BoltzTraP2, band interpolation and Boltzmann transport (8 atoms, 16 bands, 583 irreducible k-points): 11 s on 4 vCPUs (AMD EPYC).", "BoltzTraP2, band interpolation and search for valleys (8 atoms, 16 bands, 583 irreducible k-points): 9 s on 4 vCPUs (AMD EPYC).", "Together these used 2.3 vCPU-hours."]}}